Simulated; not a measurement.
{"material": "amorphous Si₅₅K₂₃Mg₂₂ oxide", "family": "silicate glasses and oxynitrides", "design": {"base": "Si", "second": "K", "second_percent": 23, "third": "Mg", "third_percent": 22, "fourth": null, "fourth_percent": 0, "nitrogen": 0}, "nominal_atomic_percent": {"K": 9.45, "Mg": 9.03, "O": 58.93, "Si": 22.59}, "method": "One cell of this glass, which learned potentials quenched from the melt and DFT then relaxed. One cell's values scatter about the glass's. Springs kept the hot anions from pairing. So fast a quench leaves more disorder than a real glass has, and the composition may really crystallise or unmix. VASP then calculated the cells in r²SCAN+rVV10 at one k-point, without spin. A learned potential proposes how the ions follow a strain or a field, and directions in which it slides are pinned. That can leave one cell's modulus a fifth too high. The moduli are Voigt's averages, an upper bound. Neighbours are counted within 1.32 times the cation's usual distance to its three nearest anions, and their means are over the cations. The mean bond length averages each kind of bond's median. The formation energy is from the elements' crystals and molecules, with no correction. The electrons' responses are plain r²SCAN's. The spectrum is of independent electrons on a finer mesh, with the empty bands raised by HSE06's shift. Tauc's line is fitted where α is 30,000 to 200,000 per cm, and no gap is given where it ends well below the cells' lowest transitions. The index is at 633 nm, from ε∞ in a finite field, with that spectrum's dispersion.", "check_against_measurements": {"summary": "Against measurements on dense films and bulk glasses of oxides and oxynitrides, this method's mean error, and its root-mean-square error in a change, were: density 1% low and 5% (45 cases); Young's modulus 18% low and 21% (29 cases); index 1% high and 3% (34 cases); dielectric constant κ 3% low and 37% (76 cases); Tauc gap 13% low and 23% (31 cases, and 1 with no value). Over amorphous materials of all sorts, they were 1% high and 2% for 50 bond lengths, and 1% high and 13% for 53 coordination numbers. No formation energy or thermal conductivity was compared.", "properties": {"density": {"bar": "met", "least_change_taken_as_resolved": "12%"}, "Young's modulus": {"bar": "missed, with an error in a change of 21% (23% among films), against a bar of 11% and 64% for predicting no change", "least_change_taken_as_resolved": "26%"}, "refractive index": {"bar": "missed, with an error in a change of 4.1% among films, against a bar of 3.5% and 19% for predicting no change", "least_change_taken_as_resolved": "7%"}, "dielectric constant κ": {"bar": "missed, with an error in a change of 37% (45% among films), against a bar of 15% and 90% for predicting no change", "least_change_taken_as_resolved": "45%"}, "Tauc gap": {"bar": "missed, with an error in a change of 23%, against a bar of 9% and 39% for predicting no change", "least_change_taken_as_resolved": "26%"}, "mean bond length": {"bar": "missed, with an error in a change of 2.7% among films, against a bar of 2% and 22% for predicting no change", "least_change_taken_as_resolved": "4%"}, "mean coordination number": {"bar": "missed, with an error in a change of 13% (15% among films), against a bar of 10% and 69% for predicting no change", "least_change_taken_as_resolved": "17%"}}}, "atoms_in_the_cell": {"K": 10, "Mg": 9, "O": 60, "Si": 23}, "density_g_per_cm3": 2.434, "youngs_modulus_gpa": 56.667, "mean_coordination": 4.881, "mean_bond_length_angstrom": 2.149, "formation_energy_ev_per_atom": -2.871, "bulk_modulus_gpa": 37.772, "shear_modulus_gpa": 22.668, "failures": [], "structure_from_the_learned_potential": {"cubic_cell_side_angstrom": 11.528, "positions_angstrom": {"K": [[0.12, 4.634, 1.854], [2.531, 8.371, 7.695], [7.622, 8.082, 6.142], [3.915, 1.341, 11.105], [0.39, 0.748, 1.965], [7.055, 2.254, 5.931], [2.786, 2.161, 4.297], [10.049, 0.367, 7.944], [5.113, 10.51, 5.341], [0.753, 8.929, 0.063]], "Mg": [[5.818, 5.078, 3.772], [5.619, 7.289, 9.619], [9.902, 6.143, 4.515], [11.431, 4.01, 5.694], [10.895, 8.844, 5.982], [6.303, 5.535, 0.68], [7.463, 10.125, 2.923], [1.878, 9.386, 3.841], [6.822, 8.838, 0.154]], "O": [[3.118, 10.535, 0.285], [6.456, 0.258, 10.601], [3.038, 1.945, 8.279], [8.841, 1.027, 11.242], [1.772, 2.497, 0.029], [8.641, 2.578, 3.023], [9.598, 8.449, 1.657], [7.41, 11.32, 4.467], [11.356, 2.729, 3.799], [0.631, 2.485, 9.0], [6.39, 5.497, 5.518], [5.03, 0.462, 8.597], [4.857, 6.697, 2.728], [2.956, 5.438, 1.25], [8.762, 3.214, 9.547], [10.134, 8.132, 4.213], [2.244, 6.615, 3.416], [10.784, 2.636, 11.208], [3.938, 4.482, 3.582], [0.263, 5.599, 4.655], [9.437, 10.246, 5.967], [10.112, 7.074, 6.594], [7.262, 5.195, 10.321], [8.481, 3.485, 0.584], [0.607, 4.661, 10.416], [0.345, 9.51, 2.586], [5.557, 6.717, 7.799], [5.031, 8.911, 10.579], [11.051, 4.687, 7.458], [5.252, 9.178, 1.528], [9.238, 6.12, 8.861], [6.434, 8.662, 3.735], [7.611, 0.978, 8.158], [9.509, 10.526, 3.302], [6.215, 2.674, 9.718], [1.779, 11.083, 4.813], [6.897, 4.375, 7.828], [9.429, 6.443, 11.478], [3.181, 7.972, 0.756], [0.255, 6.797, 8.751], [2.422, 5.166, 8.499], [1.187, 8.13, 5.243], [7.501, 7.769, 10.088], [6.562, 4.168, 2.16], [9.352, 5.932, 2.615], [7.569, 10.509, 1.005], [9.566, 1.219, 5.012], [4.784, 6.136, 11.054], [0.553, 10.067, 7.068], [2.169, 6.699, 10.467], [4.403, 4.458, 6.94], [6.876, 1.573, 1.373], [9.51, 3.969, 5.087], [1.831, 3.523, 6.608], [7.32, 7.133, 1.217], [2.998, 11.075, 7.192], [4.549, 1.402, 6.082], [3.76, 8.975, 3.701], [0.942, 1.152, 6.771], [2.495, 6.024, 6.012]], "Si": [[5.046, 8.389, 2.992], [9.214, 2.593, 10.977], [3.321, 6.512, 0.077], [1.28, 5.767, 9.472], [3.445, 5.756, 2.789], [7.269, 3.849, 9.299], [9.796, 2.652, 4.195], [4.076, 9.303, 0.317], [1.575, 2.286, 7.722], [8.981, 11.217, 4.796], [8.921, 6.943, 1.475], [10.513, 6.122, 7.825], [7.608, 2.97, 1.862], [3.978, 0.873, 7.44], [10.368, 9.113, 2.978], [1.475, 6.616, 4.858], [6.432, 1.065, 9.162], [5.812, 5.345, 7.0], [2.843, 4.8, 6.987], [1.514, 11.138, 6.389], [7.446, 0.423, 0.336], [8.43, 6.461, 10.187], [0.703, 3.024, 10.559]]}}, "structure_relaxed_by_dft": {"cubic_cell_side_angstrom": 11.477, "positions_angstrom": {"K": [[0.109, 4.645, 1.868], [2.543, 8.338, 7.658], [7.574, 8.076, 6.149], [3.92, 1.362, 11.01], [0.434, 0.721, 1.978], [7.012, 2.275, 5.861], [2.739, 2.142, 4.23], [10.02, 0.395, 7.912], [5.12, 10.454, 5.342], [0.726, 8.904, 0.039]], "Mg": [[5.781, 5.055, 3.752], [5.588, 7.292, 9.56], [9.826, 6.098, 4.531], [11.387, 3.97, 5.664], [10.837, 8.791, 5.969], [6.244, 5.503, 0.675], [7.442, 10.068, 2.904], [1.878, 9.342, 3.821], [6.786, 8.798, 0.147]], "O": [[3.088, 10.533, 0.315], [6.443, 0.226, 10.527], [3.037, 1.936, 8.252], [8.817, 1.016, 11.184], [1.798, 2.514, 0.075], [8.591, 2.542, 3.018], [9.539, 8.406, 1.657], [7.37, 11.276, 4.435], [11.31, 2.714, 3.799], [0.643, 2.476, 8.992], [6.389, 5.489, 5.48], [5.023, 0.427, 8.518], [4.829, 6.663, 2.702], [2.924, 5.42, 1.224], [8.75, 3.196, 9.494], [10.081, 8.089, 4.205], [2.214, 6.596, 3.385], [10.757, 2.629, 11.198], [3.899, 4.457, 3.569], [0.251, 5.57, 4.644], [9.38, 10.187, 5.96], [10.044, 7.012, 6.556], [7.225, 5.154, 10.29], [8.443, 3.469, 0.584], [0.613, 4.662, 10.39], [0.355, 9.439, 2.564], [5.528, 6.708, 7.748], [4.995, 8.895, 10.537], [11.019, 4.631, 7.437], [5.231, 9.159, 1.536], [9.191, 6.058, 8.826], [6.437, 8.597, 3.72], [7.593, 0.964, 8.077], [9.484, 10.487, 3.297], [6.195, 2.642, 9.658], [1.727, 11.041, 4.774], [6.887, 4.365, 7.785], [9.392, 6.404, 11.44], [3.159, 7.959, 0.773], [0.243, 6.774, 8.691], [2.423, 5.141, 8.466], [1.178, 8.106, 5.232], [7.472, 7.736, 10.041], [6.512, 4.14, 2.15], [9.284, 5.887, 2.628], [7.566, 10.444, 0.991], [9.525, 1.213, 5.018], [4.761, 6.132, 10.99], [0.533, 10.02, 7.05], [2.16, 6.717, 10.396], [4.406, 4.43, 6.904], [6.833, 1.552, 1.356], [9.454, 3.956, 5.075], [1.836, 3.506, 6.572], [7.264, 7.093, 1.207], [2.976, 11.025, 7.144], [4.515, 1.414, 6.024], [3.759, 8.93, 3.723], [0.927, 1.156, 6.75], [2.504, 6.008, 5.978]], "Si": [[5.036, 8.345, 2.988], [9.194, 2.585, 10.931], [3.299, 6.51, 0.067], [1.274, 5.757, 9.425], [3.413, 5.729, 2.764], [7.251, 3.824, 9.253], [9.746, 2.636, 4.187], [4.048, 9.296, 0.332], [1.572, 2.285, 7.7], [8.937, 11.166, 4.788], [8.864, 6.899, 1.482], [10.458, 6.065, 7.788], [7.566, 2.948, 1.855], [3.958, 0.871, 7.387], [10.324, 9.065, 2.967], [1.461, 6.59, 4.838], [6.418, 1.04, 9.091], [5.804, 5.331, 6.96], [2.847, 4.779, 6.951], [1.486, 11.091, 6.355], [7.419, 0.407, 0.321], [8.389, 6.416, 10.151], [0.724, 3.027, 10.547]]}}, "run_times": ["melt and quench on the learned potential PET-MAD-S 1.6, 6 runs (96 to 102 atoms): 3,449 to 4,314 s each on 4 vCPUs (Intel Xeon).", "r²SCAN+rVV10 relaxation in VASP, 6 runs (96 to 102 atoms): 253 to 933 s each on 16 vCPUs (AMD EPYC, Intel Xeon).", "r²SCAN response to a field in VASP, 4 runs (96 to 102 atoms): 903 to 1,432 s each on 16 vCPUs (Intel Xeon).", "r²SCAN+rVV10 force constants in VASP, 4 runs (96 to 102 atoms): 438 to 726 s each on 16 vCPUs (AMD EPYC, Intel Xeon).", "r²SCAN+rVV10 elastic constants in VASP, 6 runs (96 to 102 atoms): 648 to 977 s each on 16 vCPUs (AMD EPYC, Intel Xeon).", "HSE06 levels in VASP, 4 runs (96 to 102 atoms): 125 to 194 s each on 16 vCPUs (AMD EPYC, Intel Xeon).", "r²SCAN optical spectrum in VASP, 4 runs (96 to 102 atoms): 415 to 999 s each on 16 vCPUs (AMD EPYC, Intel Xeon).", "r²SCAN response to a field in VASP (again, by damped steps, as the Born charges had missed their sum rule), 3 runs (96 to 102 atoms): 854 to 1,192 s each on 16 vCPUs (AMD EPYC, Intel Xeon)."]}